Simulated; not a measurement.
{"material": "amorphous SiO₂/largely crystalline HfO₂ with an oxide layer of 50% In and 50% Th", "family": "dipole layers between amorphous silica and largely crystalline hafnia", "design": {"dopant": "Th", "codopant": "In", "share": 50}, "added_cations_1e14_per_cm2": {"In": 3.63, "Th": 3.63}, "method": "Learned potentials made this structure. NEP89 quenched the two films, and PET-MAD relaxed them, and then, with every mass set to 25 u, melted the middle of the stack at 5000 K, held it at 3200 K for 4.5 ps, cooled it to 1400 K in 9 ps and then to 100 K, and relaxed it. r²SCAN at 500 eV (PAW, Γ point, dipole correction) then relaxed it for up to 12 steps, towards 0.12 eV/Å. Atoms tagged 0 stayed where the potentials put them, and those tagged 2 moved as one body. The undoped stacks' and crystalline oxides' values were calculated beforehand in the DFT code, with the same PAW files. A threshold shift is the vacuum step of a blank, which is the same stack with a layer of HfO₂, less this stack's.", "check_against_measurements": "This method missed its check: for six elements, differences between mean shifts were 0.32 V off, where 0.25 was allowed and predicting no change gives 0.44. That supports a large change's direction, and not its size. The other quantities are unchecked. No measured shift was compared for In. No measured shift was compared for Th.", "limits": "There is no silicon channel, gate metal or fixed charge, and the layer was put at the interface by hand. The potentials have no explicit long-range electrostatics. PET-MAD's energies favour large dipoles more than r²SCAN's do, so it probably exaggerates differences between layers. The slab's free faces can set its gap. The melt's height is fixed by an assumed volume for each oxide, which the added thickness mostly repeats.", "note": "This is one small glass. Its step scatters from glass to glass by 0.6 to 1.2 V, depending on the layer, so only the mean of many is a prediction. A state's shares are as the DFT code divides it among the atoms, and another division would give other shares.", "zero_of_the_shifts": "The blank only adds HfO₂ to HfO₂, which should shift nothing, yet its vacuum step lies 0.26 ± 0.05 V from that of the stack with no layer, for an unknown cause. So the zero of these shifts is unsure by about that much, and those from the blank were mostly more negative than the measured ones. This layer's mean shift is negative from the blank and positive from the stack with no layer, so the calculation doesn't show which way it moves a threshold.", "threshold_shift_of_all_cells_V": {"mean": -0.2, "standard_error": 0.065, "cells": 126, "mean_from_the_stack_with_no_layer": 0.063}, "r2SCAN": {"vacuum_step_hafnia_less_silica_eV": -1.116, "slab_gap_eV": 2.87, "highest_filled_state_shares": {"O": 0.95, "Si": 0.0, "Hf": 0.04, "Th": 0.01, "In": 0.01}, "lowest_empty_state_shares": {"O": 0.53, "Si": 0.02, "Hf": 0.03, "Th": 0.02, "In": 0.39}, "threshold_shift_V": 0.1, "largest_force_left_eV_per_angstrom": 0.109, "dopants": {"In": {"effective_coordination_number": 4.3, "oxygen_bond_angstrom": 2.093, "share_of_its_oxygens_on_Si": 0.4, "share_of_its_oxygens_on_Hf": 0.6}, "Th": {"effective_coordination_number": 6.01, "oxygen_bond_angstrom": 2.351, "share_of_its_oxygens_on_Si": 0.32, "share_of_its_oxygens_on_Hf": 0.55}}, "Si_O_Si_bridges": 42, "oxygens_on_one_Si": 12, "O_O_bonds": 0}, "structure_from_the_learned_potentials": {"cell_angstrom": [10.5, 10.5, 29.0], "elements": "O Si O O O Si Si Si Si O O Si O O O O Si O O O O O O Si O Si O O O O O Si O O O O Si O O Si O O Si O Si Si O O O Si Si Si Si O Si Si O Si O O O Si Si O O O O O O O O O O Hf O O O Hf Hf Hf O O O Hf O O O O Hf Hf Hf Hf O Hf Hf O O O O O Hf Hf O O O Hf Hf Hf O O O O O O O Hf O O O O O O O Hf O O Hf Hf Hf O O Hf O O O O Hf O O O O O O Hf O O Th O Th In O O O In O O O O O O In In Th Th O O", "tags": "1001110111111100000110001101011101111010101110000101000111010000011100012222111221212111111121221122212122212222111211122112121221112211221122121111111111111111111111", "positions_angstrom": [[1.046, 8.957, 9.823], [4.524, 10.298, 5.74], [1.972, 4.996, 6.286], [3.364, 0.196, 9.641], [2.195, 10.026, 11.943], [3.386, 0.371, 11.257], [3.104, 3.962, 6.857], [0.688, 5.764, 11.161], [5.293, 8.757, 11.237], [10.07, 9.606, 15.14], [0.093, 4.438, 10.437], [0.174, 8.215, 15.701], [3.178, 1.914, 11.738], [8.796, 2.607, 10.244], [4.598, 0.019, 7.378], [3.506, 0.895, 5.077], [0.924, 6.164, 6.752], [7.426, 4.479, 6.134], [9.435, 8.549, 8.45], [3.606, 4.754, 12.12], [6.756, 8.523, 11.777], [1.912, 10.171, 6.682], [0.801, 6.593, 8.321], [9.848, 1.529, 6.085], [2.98, 6.383, 14.337], [7.624, 5.26, 12.65], [3.828, 8.836, 5.516], [0.291, 0.853, 10.78], [4.62, 3.964, 6.189], [4.928, 2.928, 13.261], [2.169, 6.268, 10.696], [0.111, 7.755, 9.257], [3.237, 8.404, 8.035], [8.626, 0.994, 12.311], [4.739, 5.863, 9.982], [5.78, 5.373, 15.626], [1.313, 5.918, 14.251], [7.57, 10.186, 7.334], [4.231, 10.084, 14.825], [2.565, 8.672, 6.56], [8.106, 4.113, 13.753], [9.697, 3.078, 6.491], [9.191, 1.167, 10.8], [4.23, 7.582, 11.782], [3.702, 6.175, 11.172], [2.15, 1.126, 5.96], [9.974, 0.565, 7.398], [9.91, 5.659, 6.368], [6.497, 2.114, 6.721], [4.732, 4.46, 9.194], [7.138, 0.727, 6.15], [0.781, 9.84, 11.174], [8.919, 4.444, 6.839], [8.658, 4.427, 8.458], [4.135, 9.626, 8.663], [9.022, 4.173, 10.028], [5.232, 8.889, 9.606], [4.191, 3.184, 11.835], [6.092, 4.233, 8.336], [10.222, 9.151, 12.133], [2.488, 2.455, 6.856], [8.942, 10.105, 8.216], [6.124, 3.7, 6.792], [1.508, 7.546, 6.078], [8.492, 1.073, 5.305], [8.063, 4.944, 11.107], [8.569, 0.117, 9.718], [10.167, 6.917, 10.598], [3.309, 4.565, 8.322], [6.03, 0.002, 5.204], [0.724, 1.404, 5.228], [4.756, 10.204, 11.806], [3.528, 2.706, 22.105], [5.278, 3.823, 22.386], [0.032, 5.233, 21.904], [5.272, 5.194, 23.855], [1.794, 4.511, 20.044], [7.096, 0.122, 19.741], [7.081, 5.27, 19.664], [7.031, 1.24, 23.496], [7.029, 10.483, 21.914], [7.364, 0.333, 14.463], [1.777, 10.444, 23.868], [5.177, 2.739, 18.148], [7.026, 7.957, 22.097], [5.283, 9.391, 20.281], [1.683, 9.36, 20.27], [0.346, 7.047, 18.96], [0.093, 0.426, 19.862], [3.447, 0.556, 19.816], [1.743, 8.432, 18.526], [4.574, 4.857, 14.213], [3.517, 5.234, 21.904], [8.759, 2.659, 18.3], [8.782, 3.822, 22.389], [8.775, 5.196, 23.856], [3.168, 7.038, 18.85], [0.169, 1.765, 18.191], [8.784, 10.444, 23.866], [5.279, 10.445, 23.869], [5.276, 9.075, 22.396], [3.702, 5.278, 19.755], [3.525, 10.482, 21.912], [3.87, 4.381, 17.977], [0.031, 2.707, 22.107], [3.522, 6.485, 23.49], [1.779, 3.824, 22.393], [10.39, 5.257, 19.778], [0.03, 10.484, 21.908], [0.025, 7.958, 22.1], [5.282, 2.387, 23.915], [1.771, 7.637, 23.919], [8.753, 3.976, 20.182], [5.454, 6.522, 19.781], [3.392, 3.63, 15.276], [3.53, 1.237, 23.496], [0.5, 7.327, 14.398], [7.522, 6.476, 17.937], [7.334, 8.237, 15.209], [1.781, 2.386, 23.923], [5.276, 7.634, 23.918], [8.696, 6.524, 20.106], [6.972, 9.035, 18.346], [7.024, 6.487, 23.485], [10.148, 4.301, 18.023], [7.021, 5.233, 21.9], [4.998, 8.143, 18.704], [8.777, 9.075, 22.392], [0.031, 1.236, 23.496], [7.026, 3.823, 18.147], [9.596, 7.489, 16.659], [8.883, 7.915, 18.67], [7.033, 2.708, 22.102], [8.772, 7.637, 23.916], [8.798, 9.315, 20.215], [5.296, 4.018, 20.202], [1.774, 9.075, 22.393], [3.524, 7.958, 22.106], [7.386, 1.074, 17.897], [9.139, 2.213, 16.025], [1.775, 5.195, 23.866], [8.78, 2.387, 23.922], [1.73, 1.412, 20.313], [0.025, 6.489, 23.489], [1.666, 8.413, 16.394], [3.28, 1.948, 18.291], [6.306, 10.135, 16.211], [8.772, 1.393, 19.952], [1.782, 3.453, 17.108], [3.468, 8.247, 15.283], [6.028, 5.408, 12.839], [4.967, 8.115, 16.683], [8.335, 6.566, 13.336], [3.716, 1.597, 14.945], [0.978, 4.929, 15.444], [4.803, 3.29, 10.341], [5.286, 1.747, 16.38], [3.472, 9.618, 18.361], [10.492, 9.633, 18.153], [5.388, 1.36, 19.652], [8.276, 2.135, 14.101], [0.015, 0.656, 16.406], [8.336, 9.011, 13.211], [7.793, 6.106, 15.707], [0.86, 5.463, 12.751], [1.766, 1.562, 15.786]]}, "structure_after_r2SCAN": {"cell_angstrom": [10.5, 10.5, 29.0], "elements": "O Si O O O Si Si Si Si O O Si O O O O Si O O O O O O Si O Si O O O O O Si O O O O Si O O Si O O Si O Si Si O O O Si Si Si Si O Si Si O Si O O O Si Si O O O O O O O O O O Hf O O O Hf Hf Hf O O O Hf O O O O Hf Hf Hf Hf O Hf Hf O O O O O Hf Hf O O O Hf Hf Hf O O O O O O O Hf O O O O O O O Hf O O Hf Hf Hf O O Hf O O O O Hf O O O O O O Hf O O Th O Th In O O O In O O O O O O In In Th Th O O", "tags": "1001110111111100000110001101011101111010101110000101000111010000011100012222111221212111111121221122212122212222111211122112121221112211221122121111111111111111111111", "positions_angstrom": [[1.089, 8.951, 9.77], [4.524, 10.298, 5.74], [1.972, 4.996, 6.286], [3.374, 0.207, 9.631], [2.212, 10.027, 11.912], [3.411, 0.375, 11.248], [3.104, 3.962, 6.857], [0.684, 5.777, 11.117], [5.298, 8.75, 11.193], [10.03, 9.694, 14.978], [0.113, 4.45, 10.381], [0.14, 8.305, 15.54], [3.195, 1.913, 11.748], [8.826, 2.61, 10.203], [4.598, 0.019, 7.378], [3.506, 0.895, 5.077], [0.924, 6.164, 6.752], [7.426, 4.479, 6.134], [9.435, 8.549, 8.45], [3.56, 4.764, 12.039], [6.757, 8.475, 11.699], [1.912, 10.171, 6.682], [0.801, 6.593, 8.321], [9.848, 1.529, 6.085], [2.929, 6.472, 14.187], [7.572, 5.311, 12.59], [3.828, 8.836, 5.516], [0.357, 0.872, 10.673], [4.62, 3.964, 6.189], [4.949, 2.989, 13.207], [2.154, 6.307, 10.662], [0.116, 7.762, 9.246], [3.237, 8.404, 8.035], [8.742, 1.036, 12.277], [4.736, 5.885, 9.944], [5.69, 5.56, 15.502], [1.279, 5.998, 14.16], [7.57, 10.186, 7.334], [4.144, 10.209, 14.69], [2.565, 8.672, 6.56], [8.014, 4.178, 13.722], [9.697, 3.078, 6.491], [9.26, 1.185, 10.756], [4.202, 7.609, 11.738], [3.689, 6.198, 11.124], [2.15, 1.126, 5.96], [9.974, 0.565, 7.398], [9.91, 5.659, 6.368], [6.497, 2.114, 6.721], [4.733, 4.472, 9.182], [7.138, 0.727, 6.15], [0.817, 9.858, 11.102], [8.919, 4.444, 6.839], [8.658, 4.427, 8.458], [4.135, 9.626, 8.663], [9.039, 4.177, 10.013], [5.247, 8.889, 9.567], [4.184, 3.21, 11.797], [6.092, 4.233, 8.336], [10.229, 9.181, 12.022], [2.488, 2.455, 6.856], [8.942, 10.105, 8.216], [6.124, 3.7, 6.792], [1.508, 7.546, 6.078], [8.492, 1.073, 5.305], [8.08, 4.954, 11.076], [8.588, 0.124, 9.713], [10.154, 6.927, 10.573], [3.309, 4.565, 8.322], [6.03, 0.002, 5.204], [0.724, 1.404, 5.228], [4.787, 10.205, 11.77], [3.493, 2.808, 21.894], [5.244, 3.924, 22.175], [-0.003, 5.334, 21.693], [5.237, 5.295, 23.644], [1.757, 4.637, 19.754], [7.012, 0.277, 19.573], [7.037, 5.412, 19.478], [6.996, 1.341, 23.284], [6.994, 10.585, 21.702], [7.208, 0.384, 14.197], [1.742, 10.545, 23.656], [5.234, 2.768, 17.995], [6.991, 8.058, 21.885], [5.276, 9.455, 20.077], [1.664, 9.5, 20.054], [0.327, 7.19, 18.803], [0.061, 0.566, 19.657], [3.393, 0.651, 19.623], [1.746, 8.534, 18.33], [4.526, 4.957, 14.118], [3.482, 5.335, 21.693], [8.692, 2.804, 18.078], [8.747, 3.923, 22.178], [8.74, 5.298, 23.645], [3.158, 7.133, 18.62], [0.126, 1.927, 17.993], [8.749, 10.546, 23.654], [5.244, 10.546, 23.658], [5.241, 9.176, 22.185], [3.688, 5.377, 19.533], [3.49, 10.584, 21.701], [3.88, 4.46, 17.789], [-0.004, 2.808, 21.895], [3.487, 6.586, 23.278], [1.744, 3.926, 22.181], [10.346, 5.381, 19.56], [-0.005, 10.586, 21.697], [-0.01, 8.06, 21.888], [5.247, 2.488, 23.704], [1.736, 7.739, 23.708], [8.704, 4.092, 19.984], [5.396, 6.631, 19.637], [3.292, 3.757, 15.103], [3.495, 1.339, 23.284], [0.447, 7.407, 14.239], [7.365, 6.751, 17.82], [7.333, 8.367, 15.106], [1.746, 2.488, 23.712], [5.242, 7.736, 23.706], [8.67, 6.647, 19.908], [6.956, 9.282, 18.114], [6.989, 6.589, 23.274], [10.045, 4.461, 17.806], [6.986, 5.334, 21.689], [5.017, 8.222, 18.487], [8.742, 9.176, 22.181], [-0.004, 1.337, 23.285], [7.013, 4.06, 17.889], [9.572, 7.584, 16.513], [8.857, 8.075, 18.511], [6.998, 2.809, 21.891], [8.737, 7.738, 23.705], [8.755, 9.445, 20.026], [5.298, 4.125, 19.995], [1.74, 9.176, 22.182], [3.489, 8.059, 21.894], [7.053, 1.415, 17.819], [8.937, 2.177, 15.924], [1.74, 5.296, 23.655], [8.745, 2.489, 23.711], [1.69, 1.555, 20.104], [-0.01, 6.59, 23.278], [1.634, 8.516, 16.212], [3.31, 2.022, 18.086], [6.207, 10.268, 16.003], [8.725, 1.496, 19.695], [1.8, 3.567, 17.004], [3.427, 8.35, 15.08], [5.971, 5.455, 12.692], [4.937, 8.242, 16.465], [8.27, 6.62, 13.278], [3.633, 1.726, 14.754], [0.954, 5.077, 15.403], [4.795, 3.289, 10.308], [5.216, 1.897, 16.138], [3.487, 9.705, 18.165], [10.47, 9.766, 17.958], [5.293, 1.476, 19.62], [8.131, 2.187, 13.961], [-0.012, 0.764, 16.225], [8.334, 9.06, 13.11], [7.735, 6.216, 15.639], [0.819, 5.448, 12.7], [1.694, 1.705, 15.605]]}, "run_times": ["melt and quench of 2 cells with the learned potential PET-MAD, 64 runs (166 atoms): 2,127 to 7,478 s each on 4 vCPUs (AMD EPYC, Intel Xeon).", "r²SCAN relaxation, 128 runs (166 atoms): 109 to 1,569 s each on 16 vCPUs (AMD EPYC, Intel Xeon).", "HSE06 single point, 4 runs (166 atoms): 486 to 1,029 s each on 16 vCPUs (AMD EPYC, Intel Xeon)."]}